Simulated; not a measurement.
{"formula": "Pd2O3", "space_group": "C2/m", "property": "band gap", "method": {"name": "HSE06, without phonons or spin–orbit coupling", "program": "dft", "known_error": "In our one test on a magnet of a 4d or 5d metal HSE06's gap was about 2 eV wider than the measured one, and in 44 magnetic insulators of 3d metals it missed by 0.7 eV on average."}, "notes": ["Whether the gap is direct is judged in the zone of the magnetic cell, which is twice as large as the crystal's primitive cell and folds its bands.", "The remaining notes are on the crystal's structure and ground state.", "Without a U, r²SCAN can turn an insulating oxide or halide with moments into a metal.", "r²SCAN can give a metal moments that are too large, or that the real one lacks, and can choose the wrong order."], "caution": "Some of these results are doubtful; see the notes after them.", "values": {"band_gap_eV": 0.53, "gap_type": "indirect", "least_direct_gap_eV": 0.67, "sizes_of_the_largest_moments_within_atomic_spheres_μB": {"Pd": 0.51, "O": 0.12}}, "structure": {"cell": {"a": 11.932, "b": 3.075, "c": 6.32, "beta": 102.12}, "sites": [["Pd", "2a", 0, 0, 0], ["Pd", "2d", 0, 0.5, 0.5], ["Pd", "4i", 0.2486, 0, 0.7432], ["O", "4i", 0.1727, 0, 0.0763], ["O", "4i", 0.3298, 0, 0.4463], ["O", "4i", 0.4761, 0, 0.1852]], "relaxed_in": "r²SCAN", "starting_structure": "a calculated one from the Open Quantum Materials Database"}, "ground_state": {"method": "r²SCAN", "program": "dft", "energy_above_hull_meV_per_atom": 6, "band_gap_eV": 0.0, "magnetic_order": "antiferromagnetic"}, "notes_on_the_results": {"notes": ["HSE06 can hold up moments and open a false gap in a compound of a 4d or 5d metal that is really a metal, as many ruthenates and molybdates are.", "The structure was relaxed as a metal's, since r²SCAN leaves it no gap.", "The remaining notes are on the crystal's structure and ground state.", "The crystal lies 6 meV per atom above another structure of this formula, one from OQMD in space group Cmmm."]}, "run_times": {"this_property": ["HSE06 single point with band energies, 3 runs (20 atoms, 70 k-points, spin-polarised): from 85 s (bands at 5 k-points) to 2.5 min (bands at 9 k-points) on 16 vCPUs (AMD EPYC), summing to 6.1 min.", "PBEsol+U single point, 6 runs (20 atoms, 15 k-points, spin-polarised): 7 to 11 s each on 4 vCPUs (AMD EPYC), summing to 51 s.", "PBEsol+U search for the lowest filling of the orbitals (20 atoms, 15 k-points, spin-polarised, light settings): 50 s on 4 vCPUs (AMD EPYC).", "Together these used 1.7 vCPU-hours."]}}